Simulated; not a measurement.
{"series": "Mg on Si in 3C-SiC", "what_changes": "the dopant's concentration, and with it the shape of its ordered array", "about": "These values are gathered from the members' own records, and the series may have further members that aren't given here. A pair of members is compared in the methods that have both. The methods disagree on it if two put it in opposite orders, each by more than any stated margin, and it's otherwise too close to tell if one is within that margin. Signs are counted likewise. A percentage is null where the mean size is within the margin. Agreement between methods doesn't show that they're right.", "quantities": [{"quantity": "free electrons for each dopant, with holes negative", "methods_and_checks": ["Plane-wave PAW calculations in VASP 6.6.1 (our patched build) of ordered supercells with the undoped lattice, on r²SCAN's structures (with rVV10 in a layered host), with no spin–orbit coupling. Our own script unfolds their bands onto the host's."], "members": [{"member": "1.56% of the Si sites (7.6×10²⁰ cm⁻³)", "note": "In r²SCAN, TASK and LAK it has a moment. In r²SCAN, TASK and LAK a band edge isn't well defined.", "r²SCAN": 0.0, "TASK": 0.0, "LAK": 0.0}, {"member": "3.12% of the Si sites (1.5×10²¹ cm⁻³)", "note": "In HSE06, r²SCAN, TASK and LAK it has a moment. In r²SCAN, TASK and LAK its carriers are neither clearly free nor clearly bound. In HSE06, r²SCAN, TASK and LAK a band edge isn't well defined.", "HSE06": 0.0}, {"member": "6.25% of the Si sites (3.0×10²¹ cm⁻³)", "note": "In HSE06, r²SCAN, TASK and LAK it has a moment. In HSE06, r²SCAN, TASK and LAK its carriers are neither clearly free nor clearly bound. In HSE06, r²SCAN, TASK and LAK a band edge isn't well defined."}]}, {"quantity": "the gap between the cell's own filled and empty bands, at the undoped lattice, in eV", "methods_and_checks": ["Plane-wave PAW calculations in VASP 6.6.1 (our patched build) of ordered supercells with the undoped lattice, on r²SCAN's structures (with rVV10 in a layered host), with no spin–orbit coupling. Our own script unfolds their bands onto the host's. It's over the k-points that were run, and counts the dopant's own bands. It's negative where they overlap, and isn't given where the carriers are clearly free or a band is partly filled."], "members": [{"member": "1.56% of the Si sites (7.6×10²⁰ cm⁻³)", "note": "In r²SCAN, TASK and LAK it has a moment. In r²SCAN, TASK and LAK a band edge isn't well defined.", "r²SCAN": -0.129, "TASK": -0.131, "LAK": -0.12}, {"member": "3.12% of the Si sites (1.5×10²¹ cm⁻³)", "note": "In HSE06, r²SCAN, TASK and LAK it has a moment. In r²SCAN, TASK and LAK its carriers are neither clearly free nor clearly bound. In HSE06, r²SCAN, TASK and LAK a band edge isn't well defined.", "HSE06": -0.15, "r²SCAN": -0.147, "TASK": -0.156, "LAK": -0.138}, {"member": "6.25% of the Si sites (3.0×10²¹ cm⁻³)", "note": "In HSE06, r²SCAN, TASK and LAK it has a moment. In HSE06, r²SCAN, TASK and LAK its carriers are neither clearly free nor clearly bound. In HSE06, r²SCAN, TASK and LAK a band edge isn't well defined.", "HSE06": -0.39}], "agreement": {"margin": 0.01, "all methods": {"on_each_member's_sign": {"agree": 2, "disagree": 0}, "on_each_pair's_order": {"agree": 1, "disagree": 0}}, "TASK against r²SCAN": {"on_each_member's_sign": {"agree": 2, "disagree": 0}, "on_each_pair's_order": {"agree": 1, "disagree": 0}, "mean_difference": -0.0055, "mean_absolute_difference_as_percent_of_the_mean_size": 4.0, "mean_absolute_difference_in_changes_between_members_as_percent_of_their_mean_size": 38.9}, "LAK against r²SCAN": {"on_each_member's_sign": {"agree": 2, "disagree": 0}, "on_each_pair's_order": {"agree": 1, "disagree": 0}, "mean_difference": 0.009, "mean_absolute_difference_as_percent_of_the_mean_size": 6.5, "mean_absolute_difference_in_changes_between_members_as_percent_of_their_mean_size": 0.0}}}, {"quantity": "the lattice's mean linear strain over the dopants' density, in Å³", "methods_and_checks": ["r²SCAN in VASP 6.6.1 (our patched build): the stress of an ordered supercell, relaxed at the undoped lattice, over the host's stiffness. Against measured lattices, for 17 dopants in Si, Ge, diamond, GaAs, GaSb and two oxides, the median error in the strain over the dopants' density was 0.25 Å³, or 9%, with every sign right, which passed our check. In those oxides, Nb's in SrTiO₃ was 1% too large, and Sn's in In₂O₃ 37% too small. It has no layered host."], "members": [{"member": "1.56% of the Si sites (7.6×10²⁰ cm⁻³)", "note": "In r²SCAN, TASK and LAK it has a moment. In r²SCAN, TASK and LAK a band edge isn't well defined.", "r²SCAN": 2.42}, {"member": "3.12% of the Si sites (1.5×10²¹ cm⁻³)", "note": "In HSE06, r²SCAN, TASK and LAK it has a moment. In r²SCAN, TASK and LAK its carriers are neither clearly free nor clearly bound. In HSE06, r²SCAN, TASK and LAK a band edge isn't well defined.", "r²SCAN": 2.43}, {"member": "6.25% of the Si sites (3.0×10²¹ cm⁻³)", "note": "In HSE06, r²SCAN, TASK and LAK it has a moment. In HSE06, r²SCAN, TASK and LAK its carriers are neither clearly free nor clearly bound. In HSE06, r²SCAN, TASK and LAK a band edge isn't well defined.", "r²SCAN": 2.44}]}]}